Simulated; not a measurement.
{"formula": "Ca2Pt4Al3Ge", "space_group": "P-4m2", "property": "optical response and colour of a metal", "method": {"name": "r²SCAN", "program": "dft", "known_error": "In our tests on 21 metals, its reflectance near 633 nm missed the measured one by 4 percentage points in the median, but by 19 to 28 in copper, TiN and AuAl₂, and in an earlier test by 38 in VN."}, "notes": ["The spectrum is that of independent particles, without local fields or spin–orbit coupling. The free electrons' damping isn't calculated, but taken as 0.1 eV. The transitions between bands are smeared by 0.1 eV, and their lifetimes, which would smooth peaks and dips, are left out.", "A reflectance is a flat surface's at normal incidence, and the colour is that of its mirror reflection in daylight. They and ε are means over polarisations. The film is free-standing and has that mean ε, and the sunlight is AM1.5G. The sphere is far smaller than the wavelength, and a value for a range is a mean over photon energy. The dip is the lowest clear local minimum from 390 to 750 nm, and its place is only rough.", "The lowest plasmon is taken as the first energy at which ε₁ rises through zero with an ε₂ under 2, or under 5 if that zero is sharp. The strongest peak of energy loss can lie far higher. Over 8 eV ε₁ often grazes zero, so the plasmon can be many eV wide, and another zero could have counted. Its energy hasn't been tested against measurement."], "values": {"unscreened_plasma_energy_of_free_electrons_eV": 4.47, "least_unscreened_plasma_energy_over_polarisations_eV": 3.09, "polarisation_of_plasmon_and_onset": "across c", "lowest_plasmon_eV": 13.72, "interband_onset_eV": null, "reflectance_percent": {"450 nm": 56, "550 nm": 64, "633 nm": 61, "650 nm": 62}, "permittivity_at_633_nm": {"ε1": -8.1, "ε2": 15}, "dip_in_reflectance": {"wavelength_nm": 610, "reflectance_percent": 60}, "interband_ε2": {"0.5 eV": 96, "0.75 eV": 53, "1 eV": 32, "1.25 eV": 34, "1.5 eV": 22, "2 eV": 15, "3 eV": 7.0, "5 eV": 6.0}, "plasmonic_quality_−ε1/ε2_at_633_nm": 0.54, "colour_CIELAB": {"L*": 83, "a*": -5, "b*": 5, "C*": 7}, "sunlight_absorbed_by_an_opaque_piece_percent": 32, "daylight_through_a_10_nm_film_percent": 29, "width_of_hyperbolic_range_eV": 0.0, "absorption_of_a_small_sphere_in_water_um2_per_um3": {"400 to 700 nm": 25, "700 to 1350 nm": 4.6}, "mean_interband_ε2_from_800_to_2500_nm": 42}, "structure": {"cell": {"a": 4.299, "c": 10.094}, "sites": [["Ca", "2g", 0, 0.5, 0.2496], ["Pt", "1a", 0, 0, 0], ["Pt", "1b", 0.5, 0.5, 0], ["Pt", "2g", 0, 0.5, 0.631], ["Al", "1c", 0.5, 0.5, 0.5], ["Al", "2g", 0, 0.5, 0.8738], ["Ge", "1d", 0, 0, 0.5]], "relaxed_in": "r²SCAN", "starting_structure": "a calculated one from the Alexandria database"}, "ground_state": {"method": "r²SCAN", "program": "dft", "energy_above_hull_meV_per_atom": 43, "magnetic_order": "none"}, "notes_on_the_results": {"notes": ["The free electrons' plasma energy is 4.47 eV (5.0 across c and 3.1 along c). The plasmon is given for light polarised across c, where the crystal conducts best. That polarisation's ε₁ first rises through zero at 4.38 eV, but with an ε₂ of 4.6 that is too damped to count as a plasmon. With such a loss a zero counts only if its width is under a fifth of its energy, and this one's width is 2.42 eV. The lowest zero that is sharp, or has little loss, is the plasmon at 13.72 eV.", "Up to 8 eV, the mean ε₂ of the transitions between bands has a local peak of 6.0 at 5.2 eV. For light polarised across c, the ε₂ of the transitions between bands is already over 1 at 0.3 eV, the lowest energy that is looked at, so no onset is given. A clear window, in which it stays under 1 just above the plasmon, is looked for only where the plasmon lies under 5 eV.", "At 633 nm, by axis, ε is −4.5 + 14i across c and −15 + 18i along c. Depending on the polarisation, it reflects 55% across c and 72% along c, a contrast of 16 points by the unrounded values.", "Between 0.5 and 5 eV, a small sphere of it in water absorbs with its most prominent peak at 4.08 eV, where its cross-section for each volume is 66 μm² per μm³ and ε is −1.4 + 5.0i for the polarisation that absorbs most. The sphere's plasmon needs ε₁ near −3.5 and a small ε₂.", "From 3.44 eV to 4.38 eV, ε₁ is negative for one polarisation and positive for another, and that is the widest of several such stretches. But to count as hyperbolic it has to be larger in size than ε₂ in both, and no such range is 0.05 eV wide. Within that stretch it comes nearest at 4.13 eV, where ε is −1.2 + 4.8i across c and 1.2 + 4.8i along c."]}, "run_times": {"this_property": ["r²SCAN single point with independent-particle optics (10 atoms, 294 k-points, 147-point k-mesh for the optics, 147 bands, k·p interpolation between the k-points): 1.8 min on 4 vCPUs (AMD EPYC)."]}}